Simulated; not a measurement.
{"formula": "Ba2CaCuMn2F14", "space_group": "C2/c", "property": "relaxed structure and formation energy", "method": {"name": "r²SCAN+U (U = 1.7 eV on Mn)", "program": "dft", "known_error": "On oxides and halides with a U in our tests, it missed measured formation enthalpies by 0.03 eV per atom and volumes by 1% on average. Its competing phases and elements may have used any of our builds. Put on one zero, their energies agreed within 0.13 meV per atom in nine of ten, but about one magnetic run in fifty ended in another state."}, "notes": ["A learned potential took the relaxation's first steps, and DFT finished it. No distortion of lower symmetry was looked for, except any that an order of spins or orbitals brings, so the crystal may be unstable against one.", "The hull is built from a list of measured and predicted phases of these elements, in the same method. Most of those were relaxed by a learned potential and then loosely by DFT, which in a few left the potential's cell as it was.", "The energies of the metals with a U, and of O₂, F₂ and Cl₂, each have a shift that is fitted to measured formation enthalpies.", "In our tests on fluorides of Cr and Co, the method favoured the metal's higher valence by about 0.2 eV per metal atom, which bears on the energy above the hull.", "A label such as F1 counts that element's sites, in the structure's order.", "Our list of phases has no other structure of this formula, so none was compared.", "The relaxed crystal is itself among the listed phases, one from the Materials Project.", "r²SCAN+U can choose the wrong magnetic order, or give one to a crystal that really has none."], "caution": "Some of these results are doubtful; see the notes after them.", "structure": {"cell": {"a": 13.675, "b": 5.396, "c": 14.865, "beta": 93.56}, "sites": [["Ba", "8f", 0.1883, 0.441, 0.1252], ["Ca", "4e", 0, 0.926, 0.25], ["Cu", "4a", 0, 0, 0], ["Mn", "8f", 0.122, 0.4813, 0.3776], ["F", "8f", 0.0047, 0.4263, 0.6566], ["F", "8f", 0.0532, 0.0694, 0.1179], ["F", "8f", 0.0825, 0.2857, 0.49], ["F", "8f", 0.1212, 0.2192, 0.2939], ["F", "8f", 0.1377, 0.2382, 0.9537], ["F", "8f", 0.1609, 0.2765, 0.7724], ["F", "8f", 0.2493, 0.0849, 0.5922]], "relaxed_in": "r²SCAN+U (U = 1.7 eV on Mn)", "before_relaxation": {"source": "a calculated one from the Materials Project", "space_group": "C2/c", "cell": {"a": 13.855, "b": 5.482, "c": 15.103, "beta": 93.49}, "sites": [["Ba", "8f", 0.188, 0.431, 0.1253], ["Ca", "4e", 0, 0.9191, 0.25], ["Cu", "4a", 0, 0, 0], ["Mn", "8f", 0.1229, 0.4772, 0.3765], ["F", "8f", 0.0047, 0.4302, 0.6557], ["F", "8f", 0.0537, 0.0629, 0.118], ["F", "8f", 0.0851, 0.2808, 0.4889], ["F", "8f", 0.1205, 0.2141, 0.2918], ["F", "8f", 0.141, 0.2418, 0.953], ["F", "8f", 0.161, 0.2825, 0.7724], ["F", "8f", 0.247, 0.0961, 0.5964]]}}, "values": {"formation_energy_eV_per_atom": -3.342, "energy_above_hull_meV_per_atom": 0, "band_gap_eV": 1.71, "gap_is_direct": true, "least_direct_gap_eV": 1.71, "density_g_per_cm3": 4.58, "volume_Å3_per_atom": 13.68, "magnetic_order": "ferrimagnetic", "kind_of_order_is_decided_in_this_method": false, "net_moment_μB_per_formula_unit": 7.0, "dimensions_of_bonding": 3, "is_polar": false, "nearest_neighbours_Å": {"Mn–F": 1.83, "Cu–F": 1.89, "Ca–F": 2.27, "Ba–F": 2.68}, "neighbours": {"Ba": "11 F at 2.68 to 3.18 Å [1 more F at 3.48 Å]", "Ca": "8 F at 2.27 to 2.46 Å", "Cu": "6 F (2 at 1.89, 2 at 1.92 and 2 at 2.42 Å) [CuF₆ octahedron, uneven bonds, angles 84 to 96°]", "Mn": "6 F at 1.83 to 2.13 Å [MnF₆ octahedron, uneven bonds, angles 85 to 99°]", "F1": "1 Mn at 1.84 Å, 1 Ca at 2.36 Å and 1 Ba at 2.68 Å", "F2": "1 Cu at 1.89 Å, 1 Ca at 2.27 Å and 1 Ba at 2.72 Å", "F3": "1 Cu at 1.92 Å, 1 Mn at 2.08 Å (Cu–F–Mn 131°) and 1 Ba at 2.82 Å", "F4": "1 Mn at 1.88 Å, 1 Ca at 2.35 Å and 2 Ba at 2.98 and 3.18 Å", "F5": "1 Mn at 1.89 Å, 1 Cu at 2.42 Å (Mn–F–Cu 122°) and 2 Ba at 2.82 and 2.88 Å", "F6": "1 Mn at 2.13 Å, 1 Ca at 2.46 Å and 2 Ba at 2.71 and 2.75 Å", "F7": "1 Mn at 1.83 Å and 2 Ba at 2.74 and 3.01 Å"}, "shortest_distances_of_other_pairs_Å": {"Ca–Mn": 3.43, "Ba–Mn": 3.59, "Cu–Mn": 3.64, "Ca–Cu": 3.74, "Ba–Cu": 3.89}, "lowest_mixture_of_other_formulas": [{"formula": "BaMnF5", "space_group": "P2_12_12_1", "share_of_atoms": 0.7, "formation_energy_eV_per_atom": -3.454, "structure_is_from": "the Materials Project"}, {"formula": "CaCuF4", "space_group": "I4/mcm", "share_of_atoms": 0.3, "formation_energy_eV_per_atom": -3.074, "structure_is_from": "the Materials Project"}], "energy_above_that_mixture_meV_per_atom": -3}, "notes_on_the_results": {"notes": ["Through its 11 F, Ba shares a face with 1 Mn, edges with 3 Ba, 3 Ca, 1 Cu and 3 Mn, and corners with 2 Ba, 2 Cu and 1 Mn. Through its 8 F, Ca shares edges with 6 Ba and 2 Mn, and corners with 2 Cu and 2 Mn. Through its 6 F, Cu shares edges with 2 Ba, and corners with 4 Ba, 2 Ca and 4 Mn. Through its 6 F, Mn shares a face with 1 Ba, edges with 3 Ba and 1 Ca, and corners with 1 Ba, 1 Ca and 2 Cu.", "The formation energy is relative to bcc Ba, fcc Ca, fcc Cu, Mn's fitted energy and F₂'s fitted energy.", "The magnetic order is undecided, since the lowest states are too close to rank with confidence.", "Occupations of the d shells' natural orbitals, out of 1 for each spin, with U = 1.7 eV on Mn: Mn, majority 1.00 × 2, 0.99, 0.98, 0.35 and minority 0.22, 0.13, 0.08, 0.07, 0.06.", "The electrons with a U may settle in several states, and this is the lowest that a search found in this cell.", "The band gap is direct, at the zone-boundary point k = (1, 0, 0). Both edges of the gap belong to the majority spin. The valence bands are as high at Γ, to within 0.01 eV. Here k is in the reciprocal axes of the conventional cell.", "The crystal has moments on Cu, which has no U, and in our tests on such compounds the gap in r²SCAN+U was typically a third of HSE06's."]}, "run_times": {"relaxation_and_ground_state": ["The learned potential PET-OMat, first guess at the structure, which DFT may not use (40 atoms): 11 s on 4 vCPUs (Intel Xeon).", "r²SCAN+U single point, 6 runs (spin-polarised): from 8 s (40 atoms, 12 k-points, light settings) to 53 s (40 atoms, 80 k-points) on 16 vCPUs (AMD EPYC), summing to 2.7 min.", "r²SCAN+U single point, 3 runs (40 atoms, spin-polarised): from 33 s (12 k-points, light settings) to 1.7 min (80 k-points) on 4 vCPUs, summing to 2.8 min.", "r²SCAN+U search for the lowest filling of the orbitals, 2 runs (40 atoms, 9 k-points, spin-polarised, light settings): 59 s to 3.2 min each on 4 vCPUs.", "r²SCAN+U relaxation (40 atoms, 24 k-points, spin-polarised, 7 steps): 49 s on 16 vCPUs (AMD EPYC).", "r²SCAN+U relaxation (40 atoms, 24 k-points, spin-polarised, 5 steps): 1.9 min on 4 vCPUs (Intel Xeon 6975P-C).", "r²SCAN+U single point, 19 runs (spin-polarised): from 19 s (40 atoms, 24 k-points, light settings) to 80 s (80 atoms, 20 k-points, light settings) on 16 vCPUs (AMD EPYC), summing to 14 min.", "r²SCAN+U relaxation (40 atoms, 24 k-points, spin-polarised, 5 steps): 46 s on 16 vCPUs (AMD EPYC).", "r²SCAN+U single point with band energies (40 atoms, 80 k-points, bands at 53 k-points, spin-polarised): 5 s on one H100 GPU.", "r²SCAN+U single point with band energies (40 atoms, 80 k-points, bands at 23 k-points, spin-polarised): 41 s on 16 vCPUs (AMD EPYC).", "Together these used 5.5 vCPU-hours and 5 s of an H100."]}}